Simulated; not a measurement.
{"formula": "ScNbCo2Bi2", "space_group": "Pmn2_1", "property": "orbital make-up of the electronic states", "method": {"name": "r²SCAN, with Löwdin's projections of the states", "program": "our DFT code", "known_error": "In our tests on 61 crystals, our DFT code and VASP agreed within 0.05 eV on a centre and 1 point on a share nine times in ten, but another choice of orbitals often changes a share by 10 to 60% of itself, and typically moves a centre by 0.1 eV, or by 0.3 for an early metal's d and 0.7 for a metal's p."}, "notes": ["Our DFT code projects the states on free atoms' orbitals, made orthogonal by Löwdin's method, and our own script averages over energy, so counts and shares are approximate.", "A shell's centre is the mean energy of the middle 80% of its filled states, over all its element's atoms, and its marks are the means around their 10% and 90% points. Its count includes its share of the bonds, so a formally empty shell has one too.", "Energies are from the valence-band top, and states are counted down to −12 eV, or −17 for Sc 3d, Nb 4d, Bi 6s and Bi 6p. A shell may have gaps between its marks, so its centre is a mean and needn't be a level. Weight in a distant band can pull a mark far out, and the centre too.", "The shares of the highest filled and the lowest empty state are means over any states that are degenerate with them. Those within 0.3 eV can differ, since a flatter band nearby can outweigh that state.", "The rest of the states lies in shells that aren't named, such as most elements' outer s, or in no orbital, as between the atoms. Most metals' empty p shells aren't projected on, so their neighbours' counts and shares take in part of that weight.", "The d shell of Sc is wide enough to take in part of the neighbours' states, so its weight in the filled states can be too high.", "These states are calculated without spin–orbit coupling, which would split Bi 6p.", "The remaining notes are on the crystal's structure and ground state.", "r²SCAN puts the magnetic metals Cr, Fe and Co too low in energy beside many of their compounds, so one that has been made can seem unstable, most of all where that element is among its competing phases."], "caution": "The crystal's structure or ground state is in some doubt; see the notes after the results.", "structure": {"cell": {"a": 4.323, "b": 8.624, "c": 6.109}, "sites": [["Sc", "2a", 0, 0.1251, 0], ["Nb", "2a", 0, 0.6251, 0.0271], ["Co", "2a", 0, 0.3864, 0.2817], ["Co", "2a", 0, 0.8574, 0.2451], ["Bi", "2a", 0, 0.1213, 0.5], ["Bi", "2a", 0, 0.6283, 0.5297]], "relaxed_in": "r²SCAN", "starting_structure": "a calculated one from the Open Quantum Materials Database"}, "values": {"filled_shells": {"Sc 3d": {"electrons_per_atom": 2.0, "centre_eV": -1.71, "lower_mark_eV": -5.8, "upper_mark_eV": -0.4}, "Nb 4d": {"electrons_per_atom": 4.3, "centre_eV": -2.23, "lower_mark_eV": -5.1, "upper_mark_eV": -0.7}, "Co 3d": {"electrons_per_atom": 8.1, "centre_eV": -1.4, "lower_mark_eV": -2.9, "upper_mark_eV": -0.6}, "Bi 6s": {"electrons_per_atom": 1.6, "centre_eV": -11.55, "lower_mark_eV": -12.1, "upper_mark_eV": -9.3}, "Bi 6p": {"electrons_per_atom": 3.7, "centre_eV": -3.43, "lower_mark_eV": -5.2, "upper_mark_eV": -1.1}}, "shares_within_0.3_eV_of_the_valence_band_top_percent": {"Co 3d": 41, "Sc 3d": 26, "Nb 4d": 14, "Bi 6p": 11, "the rest": 6}, "shares_within_0.3_eV_of_the_conduction_band_bottom_percent": {"Co 3d": 47, "Nb 4d": 29, "Sc 3d": 10, "Bi 6p": 10, "Bi 6s": 1, "the rest": 3}, "shares_of_the_highest_filled_state_percent": {"Sc 3d": 40, "Co 3d": 24, "Nb 4d": 20, "Bi 6p": 9, "the rest": 6}, "shares_of_the_lowest_empty_state_percent": {"Co 3d": 52, "Nb 4d": 28, "Sc 3d": 10, "Bi 6p": 8, "the rest": 1}}, "ground_state": {"method": "r²SCAN", "program": "our DFT code", "energy_above_hull_meV_per_atom": 57, "magnetic_order": "none"}, "notes_on_the_results": {"notes": ["The remaining notes are on the crystal's structure and ground state.", "Spin–orbit coupling narrows the gap in r²SCAN little, if at all. In our tests on such compounds of Pb, Bi or Po, that gap was typically 20 to 30% narrower than HSE06's, which may itself be too wide."]}, "run_times": {"this_property": ["Our DFT code, r²SCAN single point with density of states (12 atoms, 140 k-points, 819-point k-mesh for the density of states): 55 s on 16 vCPUs (AMD EPYC)."]}}